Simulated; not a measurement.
{"formula": "Ti3Rh2", "space_group": "P4/mmm", "property": "electric field gradients and quadrupole couplings", "method": {"name": "r²SCAN", "program": "dft", "known_error": "In our tests on 74 crystals, 83 quadrupole couplings of various elements lay typically 10% from the measured ones, and within 25% four times in five, though small ones can be far off."}, "notes": ["The gradients are for atoms at rest. Vzz is the tensor's principal value of largest size. A coupling is the size of eQVzz/h, for the isotope's tabulated quadrupole moment Q (Stone, IAEA, INDC(NDS)-0833, 2021). A site's number counts its element's sites in the structure's order."], "caution": "Some of these results are doubtful; see the notes after them.", "structure": {"cell": {"a": 3.115, "c": 15.596}, "sites": [["Ti", "1a", 0, 0, 0], ["Ti", "1d", 0.5, 0.5, 0.5], ["Ti", "2g", 0, 0, 0.1946], ["Ti", "2g", 0, 0, 0.3901], ["Rh", "2h", 0.5, 0.5, 0.0968], ["Rh", "2h", 0.5, 0.5, 0.2888]], "relaxed_in": "r²SCAN", "starting_structure": "a calculated one from the Alexandria database"}, "values": {"sites": {"Ti1": {"Vzz_1e21_V_per_m2": 0.77, "asymmetry": 0.0, "Vzz_axis": "along c", "isotope": "49Ti", "quadrupole_coupling_size_MHz": 4.59, "highest_NQR_line_MHz": 0.984}, "Ti2": {"Vzz_1e21_V_per_m2": 4.76, "asymmetry": 0.0, "Vzz_axis": "along c", "isotope": "49Ti", "quadrupole_coupling_size_MHz": 28.4, "highest_NQR_line_MHz": 6.09}, "Ti3": {"Vzz_1e21_V_per_m2": 0.51, "asymmetry": 0.0, "Vzz_axis": "along c", "isotope": "49Ti", "quadrupole_coupling_size_MHz": 3.04, "highest_NQR_line_MHz": 0.652}, "Ti4": {"Vzz_1e21_V_per_m2": -0.08, "asymmetry": 0.0, "Vzz_axis": "along c", "isotope": "49Ti", "quadrupole_coupling_size_MHz": 0.453, "highest_NQR_line_MHz": 0.097}, "Rh1": {"Vzz_1e21_V_per_m2": -2.34, "asymmetry": 0.0}, "Rh2": {"Vzz_1e21_V_per_m2": -4.28, "asymmetry": 0.0}}}, "ground_state": {"method": "r²SCAN", "program": "dft", "energy_above_hull_meV_per_atom": 70, "magnetic_order": "none"}, "notes_on_the_results": {"notes": ["At Ti4, a coarser mesh of k-points changes the gradient by 25%.", "At Rh1 and Rh2, a coarser mesh of k-points may change the gradient by up to a quarter, or by 0.04 × 10²¹ V/m² where it is small."]}, "run_times": {"this_property": ["r²SCAN single point with electric field gradients (10 atoms, 2,646 k-points): 19 s on 16 vCPUs (AMD EPYC).", "r²SCAN single point with electric field gradients (10 atoms, 1,200 k-points): 33 s on 4 vCPUs (AMD EPYC).", "Together these used 7.3 vCPU-minutes."]}}